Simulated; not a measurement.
{"formula": "Ba2SrMoO6", "space_group": "C2/m", "property": "relaxed structure and formation energy", "method": {"name": "r²SCAN", "program": "dft", "known_error": "On oxides and halides in our tests, it missed measured formation enthalpies by 0.07 eV per atom and volumes by 1% on average. Its competing phases and elements may have used one too. Put on one zero, their energies agreed within 0.13 meV per atom in nine of ten, but about one magnetic run in fifty ended in another state."}, "notes": ["The hull is built from a list of measured and predicted phases of these elements, in the same method. Most of those were relaxed by a learned potential and then loosely by DFT, which in a few left the potential's cell as it was.", "In our tests the cohesive energies of 22 transition metals missed by 0.4 eV per atom on average, and a compound carries its elements' errors in proportion.", "A label such as O1 counts that element's sites, in the structure's order.", "The formation energy is relative to bcc Ba, fcc Sr (ferromagnetic in r²SCAN, unlike the real metal; the moments lower that metal by about 8 meV per Sr atom), bcc Mo and O₂ molecules.", "The gap in r²SCAN is typically 20 to 30% too narrow, by our tests."], "caution": "Some of these results are doubtful; see the notes after them.", "values": {"formation_energy_eV_per_atom": -2.869, "energy_above_hull_meV_per_atom": 0, "cohesive_energy_eV_per_atom": 5.72, "band_gap_eV": 2.57, "gap_is_direct": false, "least_direct_gap_eV": 2.71, "density_g_per_cm3": 5.84, "volume_Å3_per_atom": 15.77, "magnetic_order": "none", "dimensions_of_bonding": 3, "is_polar": false, "nearest_neighbours_Å": {"Mo–O": 1.92, "Sr–O": 2.43, "Ba–O": 2.69}, "neighbours": {"Ba": "12 O at 2.69 to 3.48 Å [distorted BaO₁₂ cuboctahedron]", "Sr": "6 O (4 at 2.43 and 2 at 2.44 Å) [SrO₆ octahedron, angles 86 to 94°]", "Mo": "6 O (2 at 1.92 and 4 at 1.93 Å) [MoO₆ octahedron]", "O1": "1 Mo at 1.92 Å, 1 Sr at 2.44 Å and 3 Ba (1 at 2.69 and 2 at 3.06 Å)", "O2": "1 Mo at 1.93 Å, 1 Sr at 2.43 Å and 4 Ba (2 at 2.76 to 2.80 and 2 at 3.25 to 3.38 Å)"}, "shortest_distances_of_other_pairs_Å": {"Ba–Mo": 3.68, "Ba–Sr": 3.7}, "lowest_mixture_of_other_formulas": [{"formula": "Ba2MoO5", "space_group": "Pna2_1", "share_of_atoms": 0.8, "formation_energy_eV_per_atom": -2.823, "structure_is_by_analogy": true}, {"formula": "SrO", "space_group": "Fm-3m", "share_of_atoms": 0.2, "formation_energy_eV_per_atom": -2.976, "structure_is_from": "the Materials Project"}], "energy_above_that_mixture_meV_per_atom": -16}, "structure": {"cell": {"a": 10.422, "b": 6.023, "c": 6.133, "beta": 124.99}, "sites": [["Ba", "4i", 0.2476, 0, 0.7404], ["Sr", "2a", 0, 0, 0], ["Mo", "2d", 0, 0.5, 0.5], ["O", "4i", 0.2818, 0, 0.209], ["O", "8j", 0.0407, 0.2747, 0.3238]], "relaxed_in": "r²SCAN", "before_relaxation": {"source": "a calculated one from the Alexandria database", "space_group": "C2/m", "cell": {"a": 10.547, "b": 6.103, "c": 6.205, "beta": 124.82}, "sites": [["Ba", "4i", 0.2471, 0, 0.7384], ["Sr", "2a", 0, 0, 0], ["Mo", "2d", 0, 0.5, 0.5], ["O", "4i", 0.2812, 0, 0.2067], ["O", "8j", 0.042, 0.2738, 0.3239]]}}, "notes_on_the_results": {"notes": ["A learned potential took the relaxation's first steps, and DFT finished it. Its relaxation looked for no distortion of lower symmetry, except any that an order of spins or orbitals brings. A separate calculation of its harmonic phonons, in the same method, gave an imaginary mode. That may mean that the crystal would distort at 0 K. These values are for the structure as given.", "Through its 12 O, Ba shares faces with 6 Ba, 4 Sr and 4 Mo, and corners with 12 Ba. Through its 6 O, Sr shares faces with 8 Ba, and corners with 6 Mo. Through its 6 O, Mo shares faces with 8 Ba, and corners with 6 Sr.", "Another structure of this formula, one from Alexandria in space group P2_1/c, is level with the crystal, and has nearly the same volume.", "No moments survive from a start with parallel spins.", "The band gap is indirect, from the zone-boundary point k = (0, 0, 0.5) to the zone-boundary point k = (1, 0, 0). The least direct gap lies at the zone-boundary point k = (1, 0, 0). Here k is in the reciprocal axes of the conventional cell."]}, "run_times": {"relaxation_and_ground_state": ["The learned potential PET-MAD, first guess at the structure, which DFT may not use (10 atoms): 10 s on 4 vCPUs (Intel Xeon).", "r²SCAN single point, 2 runs (10 atoms): 9 s (6×6×6 k-mesh) and 13 s (4×4×4 k-mesh, spin-polarised) on 4 vCPUs (AMD EPYC).", "r²SCAN relaxation (10 atoms, 4×4×4 k-mesh, 4 steps): 9 s on 4 vCPUs (AMD EPYC).", "r²SCAN single point with band energies (10 atoms, 4×4×4 k-mesh, bands at 134 k-points): 6 s on 16 vCPUs (AMD EPYC).", "r²SCAN single point with band energies, 2 runs (10 atoms, 4×4×4 k-mesh): 7 s (bands at 55 k-points) and 12 s (bands at 56 k-points) on 4 vCPUs (AMD EPYC).", "Together these used 5.6 vCPU-minutes."]}}